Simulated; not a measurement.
{"material": "amorphous Hf₀.₉La₀.₁O₁.₆₇N₀.₁₉ on 3C-SiC", "family": "amorphous insulators on silicon, germanium and other cubic channels", "design": {"channel": "3C-SiC", "host": "Hf", "guest": "La", "share": 0.1, "nitrogen": 0.1}, "what": "one periodic stack of amorphous Hf₀.₉La₀.₁O₁.₆₇N₀.₁₉ and 3C-SiC(001), with two interfaces", "formula": "Hf25La3C60N7O64Si70", "method": "A stack is periodic, with two abrupt interfaces on 3C-SiC(001), and has no native oxide, interlayer, hydrogen or fixed charge. Both of the channel's faces end in Si. The insulator has just enough extra anions to take the electrons of the faces' cut bonds. The insulator was melted and quenched between the faces by the learned potential PET-MAD, with every mass set to 25 u, under restraints that keep the channel whole, its back bonds free of anions, the anions apart and the film unpolarised. Then r²SCAN relaxed it for up to about eight steps at one k-point, with the channel's inner planes held, and lined up the two sides by the potentials at their atoms. The insulator's edges are medians over 6 cells of the glass alone, which PET-MAD quenched and r²SCAN relaxed. They are from PBE0 with 1/ε∞ of exact exchange, in one snapshot of PET-MAD's zero-point and 300 K vibrations. The channel's edges are HSE06's at r²SCAN's lattice, with the valence edge raised as spin–orbit coupling raises r²SCAN's. The code is our DFT code, but for the channel's lattice and spin–orbit shift and the glass's ε∞, which are VASP's.", "check_against_measurements": {"summary": "This method failed its check, against internal photoemission from one group on 12 channels and photoemission from seven groups on silicon. Between channels, a change in the insulator's conduction edge over the channel's valence edge was 0.68 eV off (root mean square), where 0.5 was allowed and predicting no change gives 0.70. A change of insulator was 0.69 eV off for electrons, against 0.64, and 0.87 for holes, against 0.92. Without silica, both were about twice as far off as predicting no change. Against internal photoemission, the conduction edges of insulators other than silica lay 0.5 eV too low on silicon, on average, and 0.5 eV too high on germanium. Barriers for holes were 0.7 eV too high on average, and Al₂O₃'s and HfO₂'s on silicon 0.9 to 2.3 eV too high. Nine of the alloy channels weren't compared, SiGe among them. The channel's gap, which the barrier for electrons subtracts, is unchecked, as are the density, the permittivity and the bonds.", "properties": {}}, "caveats": ["The potential feels no long-range field, and it sets where the ions near the interface end up, and so the interface's dipole. Melting eight pairs again in r²SCAN moved their mean barriers by up to 0.7 eV, and the standard errors leave that out.", "A stack has a gap if r²SCAN gives it over 0.3 eV at its one k-point. The others are averaged in, and the mean is unsound if they are the majority.", "By our own rule, a cell is partly crystallised if its cations' strongest Bragg peak is over half a perfect crystal's. Glassy ones have 0.15 to 0.4 of it, and some lie between.", "The hybrid's gaps of these glasses can miss those of real films by about 2 eV either way. Silica's is 9.9 eV against a measured 8.9 (Afanas'ev and Stesmans, 2000)."], "this_stack": {"electron_barrier_ev": 2.028, "hole_barrier_ev": 0.852, "r2scan_gap_at_one_k_point_ev": 2.619}, "mean_of_all_stacks": {"electron_barrier_ev": 2.077, "hole_barrier_ev": 0.805, "percent_with_a_gap": 100.0}, "partly_crystallised": false, "strongest_bragg_peak_of_the_cations": 0.382, "mean_atom_of_the_channel_faces": {"bonds_to_insulator_anions": 2.0, "bonds_to_insulator_cations": 0.0, "bonds_along_the_face": 0.0, "share_with_under_four_bonds": 0.0}, "largest_force_left_ev_angstrom": 0.061, "quench_ps": 13.8, "structure_from_learned_potential": {"lattice_angstrom": [[8.708, 4.354, 0.0], [-4.354, 8.708, 0.0], [0.0, 0.0, 30.571]], "sites_fractional": [["Si", 0.0101, 0.0045, 0.4224], ["Si", 0.2874, 0.0976, 0.4214], ["Si", 0.2172, 0.408, 0.4209], ["Si", 0.501, 0.5027, 0.4264], ["Si", 0.3648, 0.7887, 0.4334], ["Si", 0.7233, 0.928, 0.4369], ["Si", 0.5652, 0.2046, 0.4324], ["Si", 0.9236, 0.3047, 0.4259], ["Si", 0.7925, 0.6003, 0.4267], ["Si", 0.0816, 0.698, 0.4257], ["C", 0.2511, 0.252, 0.3878], ["C", 0.3451, 0.9414, 0.3928], ["C", 0.4423, 0.654, 0.3941], ["C", 0.5471, 0.3507, 0.3922], ["C", 0.6495, 0.059, 0.3975], ["C", 0.744, 0.7605, 0.3965], ["C", 0.85, 0.4495, 0.3924], ["C", 0.9542, 0.1542, 0.3896], ["C", 0.0469, 0.8492, 0.3894], ["C", 0.1489, 0.555, 0.3898], ["Si", 0.1009, 0.2017, 0.3537], ["Si", 0.1988, 0.8965, 0.3551], ["Si", 0.3, 0.6028, 0.3554], ["Si", 0.4026, 0.3006, 0.3545], ["Si", 0.5005, 0.9974, 0.3584], ["Si", 0.5959, 0.7058, 0.3587], ["Si", 0.6994, 0.3978, 0.3567], ["Si", 0.7976, 0.1033, 0.3572], ["Si", 0.8943, 0.8017, 0.3564], ["Si", 0.9989, 0.5003, 0.3552], ["C", 0.15, 0.05, 0.3205], ["C", 0.45, 0.15, 0.3205], ["C", 0.35, 0.45, 0.3205], ["C", 0.65, 0.55, 0.3205], ["C", 0.55, 0.85, 0.3205], ["C", 0.85, 0.95, 0.3205], ["C", 0.75, 0.25, 0.3205], ["C", 0.05, 0.35, 0.3205], ["C", 0.95, 0.65, 0.3205], ["C", 0.25, 0.75, 0.3205], ["Si", 0.0, 0.0, 0.2849], ["Si", 0.3, 0.1, 0.2849], ["Si", 0.2, 0.4, 0.2849], ["Si", 0.5, 0.5, 0.2849], ["Si", 0.4, 0.8, 0.2849], ["Si", 0.7, 0.9, 0.2849], ["Si", 0.6, 0.2, 0.2849], ["Si", 0.9, 0.3, 0.2849], ["Si", 0.8, 0.6, 0.2849], ["Si", 0.1, 0.7, 0.2849], ["C", 0.25, 0.25, 0.2492], ["C", 0.35, 0.95, 0.2492], ["C", 0.45, 0.65, 0.2492], ["C", 0.55, 0.35, 0.2492], ["C", 0.65, 0.05, 0.2492], ["C", 0.75, 0.75, 0.2492], ["C", 0.85, 0.45, 0.2492], ["C", 0.95, 0.15, 0.2492], ["C", 0.05, 0.85, 0.2492], ["C", 0.15, 0.55, 0.2492], ["Si", 0.1, 0.2, 0.2136], ["Si", 0.2, 0.9, 0.2136], ["Si", 0.3, 0.6, 0.2136], ["Si", 0.4, 0.3, 0.2136], ["Si", 0.5, 1.0, 0.2136], ["Si", 0.6, 0.7, 0.2136], ["Si", 0.7, 0.4, 0.2136], ["Si", 0.8, 0.1, 0.2136], ["Si", 0.9, 0.8, 0.2136], ["Si", 1.0, 0.5, 0.2136], ["C", 0.15, 0.05, 0.178], ["C", 0.45, 0.15, 0.178], ["C", 0.35, 0.45, 0.178], ["C", 0.65, 0.55, 0.178], ["C", 0.55, 0.85, 0.178], ["C", 0.85, 0.95, 0.178], ["C", 0.75, 0.25, 0.178], ["C", 0.05, 0.35, 0.178], ["C", 0.95, 0.65, 0.178], ["C", 0.25, 0.75, 0.178], ["Si", 0.0, 0.0, 0.1424], ["Si", 0.3, 0.1, 0.1424], ["Si", 0.2, 0.4, 0.1424], ["Si", 0.5, 0.5, 0.1424], ["Si", 0.4, 0.8, 0.1424], ["Si", 0.7, 0.9, 0.1424], ["Si", 0.6, 0.2, 0.1424], ["Si", 0.9, 0.3, 0.1424], ["Si", 0.8, 0.6, 0.1424], ["Si", 0.1, 0.7, 0.1424], ["C", 0.25, 0.25, 0.1068], ["C", 0.35, 0.95, 0.1068], ["C", 0.45, 0.65, 0.1068], ["C", 0.55, 0.35, 0.1068], ["C", 0.65, 0.05, 0.1068], ["C", 0.75, 0.75, 0.1068], ["C", 0.85, 0.45, 0.1068], ["C", 0.95, 0.15, 0.1068], ["C", 0.05, 0.85, 0.1068], ["C", 0.15, 0.55, 0.1068], ["Si", 0.0991, 0.2056, 0.0725], ["Si", 0.1979, 0.902, 0.0721], ["Si", 0.2994, 0.6003, 0.0678], ["Si", 0.4007, 0.3002, 0.0712], ["Si", 0.5013, 0.9956, 0.0728], ["Si", 0.5968, 0.6951, 0.0695], ["Si", 0.699, 0.3992, 0.071], ["Si", 0.8002, 0.0996, 0.0731], ["Si", 0.8999, 0.8016, 0.0713], ["Si", 0.0034, 0.505, 0.0697], ["C", 0.1459, 0.0561, 0.0388], ["C", 0.4537, 0.1452, 0.0389], ["C", 0.3509, 0.4445, 0.0303], ["C", 0.6463, 0.5429, 0.0313], ["C", 0.5477, 0.8473, 0.0351], ["C", 0.847, 0.9534, 0.0371], ["C", 0.7531, 0.2469, 0.0376], ["C", 0.0533, 0.3544, 0.034], ["C", 0.9524, 0.6562, 0.0326], ["C", 0.2453, 0.7579, 0.0333], ["Si", 0.992, 0.0233, 0.0039], ["Si", 0.3004, 0.0992, 0.0064], ["Si", 0.2049, 0.3743, 0.9942], ["Si", 0.5089, 0.4571, 0.9923], ["Si", 0.3919, 0.8246, 0.9988], ["Si", 0.7017, 0.8931, 0.0018], ["Si", 0.6082, 0.1765, 0.0043], ["Si", 0.8973, 0.3064, 0.0029], ["Si", 0.8, 0.6008, 0.9998], ["Si", 0.0888, 0.7427, 0.9956], ["Hf", 0.6029, 0.0673, 0.6284], ["O", 0.0341, 0.8913, 0.9755], ["O", 0.9395, 0.6433, 0.4524], ["O", 0.1836, 0.3748, 0.836], ["O", 0.3074, 0.6527, 0.6328], ["Hf", 0.5884, 0.0336, 0.8172], ["O", 0.612, 0.2629, 0.4793], ["O", 0.2568, 0.2254, 0.976], ["O", 0.4052, 0.4902, 0.8017], ["La", 0.0251, 0.328, 0.5226], ["O", 0.3534, 0.4509, 0.4508], ["O", 0.0338, 0.879, 0.7998], ["O", 0.6707, 0.0333, 0.6913], ["O", 0.6272, 0.6442, 0.8257], ["O", 0.6898, 0.9805, 0.5741], ["O", 0.8545, 0.1263, 0.6335], ["La", 0.9652, 0.3801, 0.8846], ["Hf", 0.8323, 0.6621, 0.5838], ["Hf", 0.6922, 0.5419, 0.6993], ["O", 0.8753, 0.1687, 0.5535], ["O", 0.0784, 0.3624, 0.4475], ["O", 0.9668, 0.8012, 0.5496], ["O", 0.7463, 0.7528, 0.7115], ["Hf", 0.178, 0.8995, 0.7465], ["Hf", 0.2886, 0.8648, 0.6467], ["O", 0.9142, 0.5719, 0.7126], ["O", 0.5419, 0.8849, 0.7725], ["O", 0.1156, 0.0213, 0.5381], ["La", 0.8308, 0.7519, 0.7929], ["O", 0.8686, 0.8328, 0.6264], ["O", 0.6622, 0.712, 0.5527], ["Hf", 0.3204, 0.2777, 0.7932], ["Hf", 0.8803, 0.133, 0.6997], ["N", 0.3183, 0.9836, 0.7038], ["Hf", 0.5588, 0.8466, 0.7066], ["O", 0.4651, 0.0761, 0.5413], ["Hf", 0.2693, 0.1924, 0.6833], ["O", 0.8821, 0.4603, 0.5674], ["O", 0.1397, 0.9881, 0.6191], ["Hf", 0.1661, 0.7912, 0.527], ["O", 0.7506, 0.7487, 0.9753], ["Hf", 0.9521, 0.4327, 0.7584], ["N", 0.4986, 0.633, 0.7065], ["Hf", 0.4506, 0.7414, 0.8208], ["Hf", 0.5384, 0.8624, 0.5338], ["N", 0.9763, 0.5553, 0.8111], ["O", 0.2832, 0.7435, 0.7785], ["O", 0.127, 0.6818, 0.9489], ["Hf", 0.9861, 0.0819, 0.8097], ["O", 0.9715, 0.9411, 0.7153], ["O", 0.7277, 0.4631, 0.7623], ["Hf", 0.6705, 0.1599, 0.5321], ["O", 0.3444, 0.9705, 0.9771], ["O", 0.1759, 0.4387, 0.9462], ["Hf", 0.7941, 0.337, 0.6162], ["Hf", 0.2977, 0.5699, 0.7004], ["O", 0.7512, 0.3841, 0.8583], ["O", 0.2585, 0.4079, 0.6599], ["O", 0.5702, 0.3078, 0.9753], ["O", 0.2986, 0.6598, 0.8624], ["O", 0.5036, 0.8768, 0.6423], ["O", 0.8833, 0.957, 0.4527], ["Hf", 0.2997, 0.6033, 0.9253], ["N", 0.2062, 0.7549, 0.46], ["O", 0.787, 0.995, 0.8141], ["O", 0.3626, 0.2887, 0.7302], ["N", 0.6288, 0.2532, 0.5921], ["O", 0.8529, 0.45, 0.9735], ["N", 0.5123, 0.2254, 0.8133], ["O", 0.6472, 0.5505, 0.4514], ["O", 0.6544, 0.0373, 0.9763], ["O", 0.9879, 0.1665, 0.8653], ["O", 0.0682, 0.2052, 0.6897], ["O", 0.3309, 0.8578, 0.5631], ["O", 0.9457, 0.1651, 0.9756], ["Hf", 0.948, 0.9914, 0.5842], ["O", 0.4173, 0.1417, 0.4502], ["Hf", 0.188, 0.5652, 0.8106], ["O", 0.4151, 0.7406, 0.9552], ["O", 0.4891, 0.9078, 0.8553], ["O", 0.465, 0.4992, 0.9434], ["Hf", 0.186, 0.5146, 0.6057], ["Hf", 0.6128, 0.4263, 0.8157], ["O", 0.1734, 0.595, 0.5454], ["O", 0.1885, 0.1059, 0.7846], ["O", 0.3864, 0.121, 0.6295], ["Hf", 0.96, 0.7484, 0.6794], ["O", 0.4593, 0.8005, 0.4767], ["O", 0.2037, 0.2962, 0.5754], ["O", 0.9118, 0.222, 0.7642], ["N", 0.166, 0.7495, 0.6958], ["O", 0.1637, 0.4794, 0.749], ["Hf", 0.281, 0.1009, 0.5708], ["O", 0.1471, 0.0596, 0.4491], ["O", 0.8624, 0.26, 0.4717], ["O", 0.0199, 0.6087, 0.628], ["O", 0.7772, 0.3309, 0.6843], ["O", 0.6597, 0.9628, 0.4864], ["O", 0.7345, 0.5482, 0.6342]]}, "structure_after_r2scan": {"lattice_angstrom": [[8.708, 4.354, 0.0], [-4.354, 8.708, 0.0], [0.0, 0.0, 30.571]], "sites_fractional": [["Si", 0.0106, 0.0046, 0.4216], ["Si", 0.291, 0.0968, 0.4216], ["Si", 0.2172, 0.4085, 0.4209], ["Si", 0.5031, 0.4992, 0.426], ["Si", 0.3699, 0.782, 0.4349], ["Si", 0.7293, 0.91, 0.4311], ["Si", 0.5708, 0.193, 0.4328], ["Si", 0.9259, 0.3025, 0.4306], ["Si", 0.7944, 0.5978, 0.4264], ["Si", 0.0816, 0.6959, 0.4255], ["C", 0.2517, 0.251, 0.3883], ["C", 0.3482, 0.9397, 0.3939], ["C", 0.4469, 0.6522, 0.3941], ["C", 0.5496, 0.345, 0.3934], ["C", 0.6497, 0.0509, 0.3964], ["C", 0.7491, 0.7539, 0.3937], ["C", 0.8509, 0.4444, 0.3943], ["C", 0.9542, 0.1566, 0.3907], ["C", 0.0485, 0.8489, 0.3895], ["C", 0.1487, 0.5533, 0.3894], ["Si", 0.1006, 0.2024, 0.3542], ["Si", 0.2007, 0.8961, 0.3556], ["Si", 0.3004, 0.6029, 0.3556], ["Si", 0.4033, 0.2996, 0.355], ["Si", 0.501, 0.9961, 0.3582], ["Si", 0.5977, 0.7035, 0.3577], ["Si", 0.7004, 0.3957, 0.3575], ["Si", 0.7985, 0.1032, 0.3574], ["Si", 0.8976, 0.8005, 0.3555], ["Si", 0.9988, 0.4982, 0.3558], ["C", 0.15, 0.05, 0.3205], ["C", 0.45, 0.15, 0.3205], ["C", 0.35, 0.45, 0.3205], ["C", 0.65, 0.55, 0.3205], ["C", 0.55, 0.85, 0.3205], ["C", 0.85, 0.95, 0.3205], ["C", 0.75, 0.25, 0.3205], ["C", 0.05, 0.35, 0.3205], ["C", 0.95, 0.65, 0.3205], ["C", 0.25, 0.75, 0.3205], ["Si", 0.0, 0.0, 0.2849], ["Si", 0.3, 0.1, 0.2849], ["Si", 0.2, 0.4, 0.2849], ["Si", 0.5, 0.5, 0.2849], ["Si", 0.4, 0.8, 0.2849], ["Si", 0.7, 0.9, 0.2849], ["Si", 0.6, 0.2, 0.2849], ["Si", 0.9, 0.3, 0.2849], ["Si", 0.8, 0.6, 0.2849], ["Si", 0.1, 0.7, 0.2849], ["C", 0.25, 0.25, 0.2492], ["C", 0.35, 0.95, 0.2492], ["C", 0.45, 0.65, 0.2492], ["C", 0.55, 0.35, 0.2492], ["C", 0.65, 0.05, 0.2492], ["C", 0.75, 0.75, 0.2492], ["C", 0.85, 0.45, 0.2492], ["C", 0.95, 0.15, 0.2492], ["C", 0.05, 0.85, 0.2492], ["C", 0.15, 0.55, 0.2492], ["Si", 0.1, 0.2, 0.2136], ["Si", 0.2, 0.9, 0.2136], ["Si", 0.3, 0.6, 0.2136], ["Si", 0.4, 0.3, 0.2136], ["Si", 0.5, 1.0, 0.2136], ["Si", 0.6, 0.7, 0.2136], ["Si", 0.7, 0.4, 0.2136], ["Si", 0.8, 0.1, 0.2136], ["Si", 0.9, 0.8, 0.2136], ["Si", 1.0, 0.5, 0.2136], ["C", 0.15, 0.05, 0.178], ["C", 0.45, 0.15, 0.178], ["C", 0.35, 0.45, 0.178], ["C", 0.65, 0.55, 0.178], ["C", 0.55, 0.85, 0.178], ["C", 0.85, 0.95, 0.178], ["C", 0.75, 0.25, 0.178], ["C", 0.05, 0.35, 0.178], ["C", 0.95, 0.65, 0.178], ["C", 0.25, 0.75, 0.178], ["Si", 0.0, 0.0, 0.1424], ["Si", 0.3, 0.1, 0.1424], ["Si", 0.2, 0.4, 0.1424], ["Si", 0.5, 0.5, 0.1424], ["Si", 0.4, 0.8, 0.1424], ["Si", 0.7, 0.9, 0.1424], ["Si", 0.6, 0.2, 0.1424], ["Si", 0.9, 0.3, 0.1424], ["Si", 0.8, 0.6, 0.1424], ["Si", 0.1, 0.7, 0.1424], ["C", 0.25, 0.25, 0.1068], ["C", 0.35, 0.95, 0.1068], ["C", 0.45, 0.65, 0.1068], ["C", 0.55, 0.35, 0.1068], ["C", 0.65, 0.05, 0.1068], ["C", 0.75, 0.75, 0.1068], ["C", 0.85, 0.45, 0.1068], ["C", 0.95, 0.15, 0.1068], ["C", 0.05, 0.85, 0.1068], ["C", 0.15, 0.55, 0.1068], ["Si", 0.0994, 0.205, 0.072], ["Si", 0.1983, 0.901, 0.0718], ["Si", 0.2997, 0.6002, 0.0678], ["Si", 0.4008, 0.2998, 0.0711], ["Si", 0.5011, 0.9954, 0.0726], ["Si", 0.5971, 0.6952, 0.0696], ["Si", 0.6996, 0.3985, 0.071], ["Si", 0.8005, 0.0992, 0.0728], ["Si", 0.9009, 0.8011, 0.0708], ["Si", 0.0038, 0.5046, 0.0693], ["C", 0.1461, 0.0548, 0.0388], ["C", 0.4535, 0.1449, 0.0389], ["C", 0.3516, 0.4447, 0.0307], ["C", 0.6472, 0.5432, 0.0322], ["C", 0.5479, 0.847, 0.0351], ["C", 0.8476, 0.9531, 0.037], ["C", 0.7536, 0.2461, 0.0375], ["C", 0.0542, 0.354, 0.0335], ["C", 0.954, 0.6558, 0.0324], ["C", 0.2471, 0.7569, 0.0331], ["Si", 0.9932, 0.0209, 0.0036], ["Si", 0.3004, 0.0985, 0.0066], ["Si", 0.2074, 0.3751, 0.994], ["Si", 0.5117, 0.4578, 0.994], ["Si", 0.3933, 0.8241, 0.9984], ["Si", 0.7018, 0.8926, 0.0019], ["Si", 0.6081, 0.1763, 0.0043], ["Si", 0.8976, 0.3062, 0.0025], ["Si", 0.8007, 0.5999, 0.0001], ["Si", 0.0923, 0.7398, 0.9949], ["Hf", 0.6828, 0.0208, 0.6247], ["O", 0.0347, 0.8883, 0.9754], ["O", 0.9384, 0.6453, 0.4515], ["O", 0.254, 0.3113, 0.8329], ["O", 0.3782, 0.5923, 0.63], ["Hf", 0.6626, 0.9698, 0.8181], ["O", 0.6387, 0.2244, 0.4788], ["O", 0.2553, 0.224, 0.9762], ["O", 0.4744, 0.4274, 0.8013], ["La", 0.1034, 0.2358, 0.517], ["O", 0.3554, 0.4494, 0.4502], ["O", 0.1101, 0.8102, 0.7955], ["O", 0.748, 0.9868, 0.6879], ["O", 0.6959, 0.5813, 0.8236], ["O", 0.7548, 0.9345, 0.5684], ["O", 0.9348, 0.0759, 0.6292], ["La", 0.0372, 0.3107, 0.8792], ["Hf", 0.911, 0.6111, 0.5805], ["Hf", 0.7613, 0.5032, 0.6971], ["O", 0.9488, 0.0889, 0.5438], ["O", 0.0818, 0.3643, 0.4496], ["O", 0.0471, 0.7497, 0.5482], ["O", 0.8122, 0.7066, 0.7084], ["Hf", 0.2588, 0.8379, 0.7434], ["Hf", 0.3673, 0.8034, 0.6417], ["O", 0.9844, 0.5343, 0.7137], ["O", 0.6134, 0.8272, 0.7725], ["O", 0.1989, 0.9764, 0.5371], ["La", 0.9017, 0.6847, 0.7895], ["O", 0.936, 0.7809, 0.6228], ["O", 0.7378, 0.6656, 0.5505], ["Hf", 0.3947, 0.2137, 0.7919], ["Hf", 0.9601, 0.0763, 0.6966], ["N", 0.4085, 0.92, 0.7012], ["Hf", 0.623, 0.8081, 0.7043], ["O", 0.5381, 0.0346, 0.5411], ["Hf", 0.3502, 0.1397, 0.6824], ["O", 0.9853, 0.3999, 0.5684], ["O", 0.2157, 0.9344, 0.6189], ["Hf", 0.2495, 0.7497, 0.5248], ["O", 0.7507, 0.748, 0.976], ["Hf", 0.0223, 0.3702, 0.7516], ["N", 0.5678, 0.5886, 0.7026], ["Hf", 0.5192, 0.6796, 0.8194], ["Hf", 0.6019, 0.8154, 0.5358], ["N", 0.0446, 0.4825, 0.8073], ["O", 0.3597, 0.6784, 0.7739], ["O", 0.1373, 0.68, 0.9486], ["Hf", 0.0593, 0.0129, 0.8052], ["O", 0.0473, 0.8869, 0.7128], ["O", 0.7941, 0.4088, 0.7578], ["Hf", 0.74, 0.1252, 0.5277], ["O", 0.3446, 0.9704, 0.9774], ["O", 0.1868, 0.4368, 0.9447], ["Hf", 0.8804, 0.2945, 0.6161], ["Hf", 0.3689, 0.5158, 0.6964], ["O", 0.8181, 0.3189, 0.8557], ["O", 0.3301, 0.3503, 0.6566], ["O", 0.569, 0.3081, 0.976], ["O", 0.3472, 0.614, 0.8589], ["O", 0.5838, 0.8306, 0.638], ["O", 0.8806, 0.9612, 0.4508], ["Hf", 0.3116, 0.6032, 0.9238], ["N", 0.2119, 0.7415, 0.4578], ["O", 0.8608, 0.929, 0.8119], ["O", 0.4421, 0.2344, 0.7291], ["N", 0.7177, 0.2102, 0.5884], ["O", 0.8515, 0.4503, 0.9753], ["N", 0.5858, 0.1614, 0.8113], ["O", 0.6482, 0.5498, 0.4514], ["O", 0.6548, 0.037, 0.9766], ["O", 0.0651, 0.0952, 0.8609], ["O", 0.1498, 0.1459, 0.6884], ["O", 0.4079, 0.8163, 0.5692], ["O", 0.9474, 0.1637, 0.9753], ["Hf", 0.0263, 0.9354, 0.5823], ["O", 0.4171, 0.1434, 0.4521], ["Hf", 0.2568, 0.5017, 0.8068], ["O", 0.4187, 0.7451, 0.9539], ["O", 0.5606, 0.8422, 0.855], ["O", 0.4722, 0.5047, 0.9454], ["Hf", 0.2518, 0.4571, 0.6009], ["Hf", 0.6838, 0.3651, 0.8123], ["O", 0.2642, 0.5569, 0.5445], ["O", 0.2635, 0.0421, 0.7803], ["O", 0.4707, 0.082, 0.6288], ["Hf", 0.033, 0.6986, 0.6765], ["O", 0.4405, 0.7797, 0.4849], ["O", 0.2753, 0.2463, 0.5725], ["O", 0.9853, 0.1588, 0.7614], ["N", 0.24, 0.696, 0.692], ["O", 0.2321, 0.4217, 0.7443], ["Hf", 0.3612, 0.0544, 0.5717], ["O", 0.1476, 0.0608, 0.4496], ["O", 0.8849, 0.248, 0.4786], ["O", 0.0931, 0.5622, 0.626], ["O", 0.879, 0.2838, 0.6838], ["O", 0.6678, 0.8942, 0.4795], ["O", 0.8128, 0.4971, 0.6316]]}, "definitions": "The barrier for holes is the channel's valence edge less the insulator's, and that for electrons is the insulator's conduction edge less the channel's. By our own rule, the glass's valence edge passes over one filled level for every 20 anions, which in oxides usually puts it 0.2 to 0.7 eV under the highest, and with nitrogen can put it further. Its conduction edge passes over up to as many empty levels that are spread over fewer than ten atoms.", "run_times": ["r²SCAN and HSE06 on the channel's crystal in our DFT code (8 atoms): 9 s on 16 vCPUs (AMD EPYC).", "melt, quench and vibrations of the glass with PET-MAD, 6 runs (100 atoms): 1,601 to 2,308 s each on 4 vCPUs (AMD EPYC).", "r²SCAN relaxation of the glass in our DFT code, 6 runs (100 atoms): 247 to 992 s each on 16 vCPUs (Intel Xeon).", "levels of the glass in our DFT code, once with HSE06 and twice with dielectric-dependent PBE0, 6 runs (100 atoms): 444 to 2,434 s each on 16 vCPUs (AMD EPYC, Intel Xeon).", "melt and quench of the insulator on the channel with PET-MAD, 10 runs (229 atoms): 585 to 1,123 s each on 16 vCPUs (AMD EPYC, Intel Xeon).", "r²SCAN relaxation of the stack in our DFT code, 10 runs (229 atoms): 126 to 320 s each on 16 vCPUs (AMD EPYC, Intel Xeon)."]}